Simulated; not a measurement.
{"film": "fluorosilicate glass (SiOF) with 7% F", "guest": "Ru", "method": "Plane-wave PAW DFT in our DFT code, at Γ, in fixed periodic cells with one added atom of the guest. Many starts were proposed by a learned potential, and r²SCAN found every structure here, with a cutoff of 330 eV, coarse grids and a held total spin. Energies are single points at those structures, with a free spin and the program's search for lower electronic states, in r²SCAN, r²SCAN+rVV10 and PBEsol at 570 eV, and in HSE06 and DD-PBE0 at 510 eV. (The cutoffs are smooth, and the program's warnings quote their upper ends, 10% higher.) Another method may prefer another site, spin or path than r²SCAN's. DD-PBE0 is PBE0 with 1/ε∞ of exact exchange, here 0.48. A full shell with a wide gap was tested for a magnetic state only in r²SCAN. There is no spin–orbit coupling, and no thermal or zero-point term. A cell's highest filled and lowest empty Kohn–Sham levels are given where they lie at the guest, shifted for its images, which can put them outside the gap.", "cells": "The film is modelled by 5 periodic cells, with no surface, which were chosen from 12 for a low energy and a wide gap. Each was built from chosen groups, with no dangling bond, by Wooten, Winer and Weaire's bond switching on our own rough springs, at a chosen 2.1 g/cm³, so its chemistry is assumed, and a deposited film has more defects. The learned potential PET-MAD-S 1.6 then relaxed each, with or without a brief anneal, and kept whichever of 50 or more local disturbances lowered it, and r²SCAN+rVV10 relaxed it to zero stress. This record uses 3 of them.", "check_against_measurements": "We found no measured energy of solution or charge level to check these against. Ten ions' bonds in silica, two silicate glasses and As₂Se₃ were a mean of 3.7% from those in X-ray absorption, and mostly too long, which missed our mark of 3%. The measured ions have compensating charges nearby, which these lack, and six are in a glass of another composition.", "known_errors": "Cells scatter by a median 0.14 eV, and in 10 trials another seed's first search moved the stablest energy by a mean of 0.15 eV (each about 6% of a typical one), and at worst by 0.65 eV. In cells four times as large, 9 energies at charge +1 moved by a mean of 0.02 eV (about 1%), 16 at +2 by 0.10 eV (2%), and 10 at higher charges by 0.25 eV (5%), and at worst by 0.53 eV. About a tenth of charged sites have a potential that is centred away from the guest, and can be further off. VASP's r²SCAN, at the same structures, differed from 21 energies of solution by a mean of 0.04 eV (1.5%). A search twice as hard found a site over 0.1 eV lower for 16 of 81 charges, and ended that much higher for 3. Real films have rarer and deeper sites, and other defects, than a few small cells do, and their density may differ.", "film_alone": {"atoms_in_a_cell": {"Si": 36, "F": 8, "O": 68}, "density_g_per_cm3": 2.2, "r²SCAN_permittivity_at_Γ_as_a_median_of_three_cells": {"static": 3.58, "optical": 2.07}, "gap_at_Γ_eV": {"r²SCAN": 6.57, "r²SCAN+rVV10": 6.45, "PBEsol": 5.86, "HSE06": 7.68, "DD-PBE0": 10.86}}, "definitions": "An energy of solution is that of moving one atom from its own crystal (hcp Ru, relaxed in each semilocal method on a dense mesh), or from the vacuum, to the lowest site found in a cell. Any electrons go to or from the middle of that method's gap. A real contact sets another Fermi level, and each eV higher adds the charge × 1 eV, so a negative energy needn't mean that the metal dissolves. A charge is the whole cell's, and needn't be the guest's oxidation state. Its images are corrected by Kumagai and Oba's scheme. Charges from −1 to +3 were tried. A learned potential relaxed over 100 starts in a cell, in its voids and its bonds, and at each charge r²SCAN relaxed the lowest few and some others. In cell 1 r²SCAN also started from low sites found there for Pt. The guest replaces no atom, so a slow reaction with the film could end lower. A charge has values only if r²SCAN leaves no loose electron, hole or spin in the film in at least half of the cells, though the film's own bonds may take up or give a pair of electrons. A level under 0 or over the gap lies in a band. Two of the film's atoms count as bonded up to 0.33 Å over their covalent radii's sum, unless both are Si, Ge, B or P and they share two or more N, O or C neighbours. A bond is listed as broken or made only if their distance also changes by over 0.5 Å, and a metal's contacts with metals, Si or Ge aren't listed.", "stablest_charge_at_mid-gap": {"r²SCAN": "+1", "r²SCAN+rVV10": "+1", "PBEsol": "0", "HSE06": "+1", "DD-PBE0": "+1"}, "its_mean_energy_of_solution_eV": {"from_its_crystal": {"r²SCAN": 4.69, "r²SCAN+rVV10": 4.68, "PBEsol": 5.75}, "from_the_free_atom": {"r²SCAN": -1.58, "r²SCAN+rVV10": -1.99, "PBEsol": -2.02, "HSE06": -1.49, "DD-PBE0": -1.99}}, "references'_moments_μB": {"the_free_atom": 4.0}, "mean_charge_levels_over_the_valence_edge_eV": {"r²SCAN": {"+3/+2": -1.23, "+2/+1": 1.37, "+1/0": 3.69, "0/−1": 4.65}, "r²SCAN+rVV10": {"+3/+2": -1.17, "+2/+1": 1.37, "+1/0": 3.68, "0/−1": 4.64}, "PBEsol": {"+3/+2": -0.59, "+2/+1": 1.16, "+1/0": 2.66, "0/−1": 4.09}, "HSE06": {"+3/+2": -0.64, "+2/+1": 2.2, "+1/0": 4.73, "0/−1": 5.57}, "DD-PBE0": {"+3/+2": 0.58, "+2/+1": 4.17, "+1/0": 7.4, "0/−1": 7.75}}, "methods_agree_on": {"the_stablest_charge": false, "the_sign_from_its_crystal": true, "the_sign_from_the_free_atom": true}, "by_charge": {"−1": {"mean_from_its_crystal_eV": {"r²SCAN": 6.45, "r²SCAN+rVV10": 6.55, "PBEsol": 6.91}, "mean_from_the_free_atom_eV": {"r²SCAN": 0.17, "r²SCAN+rVV10": -0.12, "PBEsol": -0.86, "HSE06": 1.13, "DD-PBE0": 2.29}, "r²SCAN_lowest_sites": {"cell 1": {"from_its_crystal_eV": 6.84, "charge_correction_in_that_eV": 0.4, "film's_bonds_changed": {"broken": {"Si–F": 1}, "made": {"Si–F": 1}}, "neighbours_Å": "F 2.20, Si 2.30", "guest's_Bader_charge_e": 0.15, "cell's_moment_μB": 3.0, "guest's_Hirshfeld_moment_μB": 2.68, "highest_filled_level": {"over_the_film's_valence_edge_eV": 4.6, "share_on_the_guest": 0.85}, "lowest_empty_level": {"over_the_film's_valence_edge_eV": 6.24, "share_on_the_guest": 0.84}, "atoms_within_3.6_Å_of_the_guest_xyz": "F -1.87 0.97 0.64; Si 1.90 0.74 -1.06; O -2.21 0.80 -1.68; F -0.02 -2.06 2.20; O 1.73 -2.50 -0.11; O -0.59 -2.76 -1.39; O 3.05 -0.49 -1.26; O 1.68 1.42 -2.57; Si -2.67 2.01 -0.62; O 2.80 1.96 -0.34; Si 3.14 -1.67 -0.19"}, "cell 2": {"from_its_crystal_eV": 6.22, "charge_correction_in_that_eV": 0.41, "film's_bonds_changed": {"broken": {"Si–O": 2}}, "neighbours_Å": "O 1.99, O 2.04, Si 2.24, Si 2.30", "guest's_Bader_charge_e": -0.24, "cell's_moment_μB": 1.0, "guest's_Hirshfeld_moment_μB": 0.86, "highest_filled_level": {"over_the_film's_valence_edge_eV": 4.47, "share_on_the_guest": 0.69}, "lowest_empty_level": {"over_the_film's_valence_edge_eV": 5.71, "share_on_the_guest": 0.74}, "atoms_within_3.6_Å_of_the_guest_xyz": "O 1.90 0.40 -0.43; O -1.78 -0.86 0.48; Si 0.04 0.05 2.24; Si 0.52 2.24 0.19; O -0.80 -0.76 -2.85; O -0.31 -1.46 2.84; O -0.99 1.16 2.88; Si -2.28 -2.32 0.12; F 1.28 2.88 -1.09; O 1.47 2.61 1.47; O -1.37 -2.83 -1.16; F 1.38 0.34 3.06; O -0.72 3.31 0.29; Si 3.00 0.46 -1.57"}, "cell 3": {"from_its_crystal_eV": 6.29, "charge_correction_in_that_eV": 0.43, "film's_bonds_changed": {"broken": {"Si–O": 1}, "made": {"Si–Si": 1}}, "neighbours_Å": "O 1.96, O 2.17, Si 2.21, Si 2.42", "guest's_Bader_charge_e": -0.41, "cell's_moment_μB": 1.0, "guest's_Hirshfeld_moment_μB": 0.93, "highest_filled_level": {"over_the_film's_valence_edge_eV": 4.93, "share_on_the_guest": 0.72}, "lowest_empty_level": {"over_the_film's_valence_edge_eV": 6.63, "share_on_the_guest": 0.79}, "atoms_within_3.6_Å_of_the_guest_xyz": "O 1.54 1.06 0.60; O -1.97 -0.87 -0.23; Si -0.02 0.68 -2.11; Si -2.15 0.77 -0.80; O 0.38 -2.92 0.65; O -1.54 1.35 -2.23; O -2.43 1.91 0.38; Si 2.95 1.34 -0.05; O 2.41 -1.65 1.66; O -0.02 -0.44 -3.34; O 1.06 1.77 -2.69; Si 1.99 -2.78 0.59; O 2.49 -2.38 -0.87; Si -2.95 -2.02 0.36"}}}, "0": {"mean_from_its_crystal_eV": {"r²SCAN": 5.09, "r²SCAN+rVV10": 5.14, "PBEsol": 5.75}, "mean_from_the_free_atom_eV": {"r²SCAN": -1.19, "r²SCAN+rVV10": -1.53, "PBEsol": -2.02, "HSE06": -0.6, "DD-PBE0": -0.02}, "r²SCAN_lowest_sites": {"cell 1": {"from_its_crystal_eV": 5.12, "film's_bonds_changed": {"broken": {"Si–F": 1}}, "neighbours_Å": "F 1.90, O 2.17, Si 2.30, F 2.54", "guest's_Bader_charge_e": 0.39, "cell's_moment_μB": 2.0, "guest's_Hirshfeld_moment_μB": 1.82, "highest_filled_level": {"over_the_film's_valence_edge_eV": 3.26, "share_on_the_guest": 0.77}, "lowest_empty_level": {"over_the_film's_valence_edge_eV": 4.58, "share_on_the_guest": 0.79}, "atoms_within_3.6_Å_of_the_guest_xyz": "F -1.07 1.41 0.71; O 1.14 -1.81 -0.37; Si 1.56 1.12 -1.27; F -0.78 -1.66 1.76; Si 2.70 -1.22 -0.45; O -1.09 -2.29 -1.62; O 2.71 -0.06 -1.57; Si 0.17 -3.04 -0.95; O 2.38 2.34 -0.52; O 3.17 -0.68 0.99; O 1.14 1.80 -2.70; O -2.67 1.42 -1.80"}, "cell 2": {"from_its_crystal_eV": 5.19, "film's_bonds_changed": {"broken": {"Si–O": 1}}, "neighbours_Å": "O 1.96, O 2.21, Si 2.26", "guest's_Bader_charge_e": 0.22, "cell's_moment_μB": 2.0, "guest's_Hirshfeld_moment_μB": 1.82, "highest_filled_level": {"over_the_film's_valence_edge_eV": 3.29, "share_on_the_guest": 0.76}, "lowest_empty_level": {"over_the_film's_valence_edge_eV": 4.52, "share_on_the_guest": 0.81}, "atoms_within_3.6_Å_of_the_guest_xyz": "O -1.61 -0.99 0.51; O 1.68 1.33 -0.56; Si 0.36 0.05 2.23; O -0.48 -0.78 -2.65; Si 1.50 2.82 0.16; O -0.53 1.23 2.95; O 0.02 -1.40 2.93; Si -2.16 -2.44 0.15; F 1.85 0.30 2.75; O 0.02 3.40 0.06; O -1.30 -2.95 -1.15; Si 3.14 0.84 -1.24; O 3.18 -0.75 -1.21; Si -0.75 -2.38 -2.55"}, "cell 3": {"from_its_crystal_eV": 4.95, "film's_bonds_changed": {"broken": {"Si–O": 1}}, "neighbours_Å": "O 1.92, O 2.23, Si 2.28", "guest's_Bader_charge_e": 0.23, "cell's_moment_μB": 2.0, "guest's_Hirshfeld_moment_μB": 1.79, "highest_filled_level": {"over_the_film's_valence_edge_eV": 3.31, "share_on_the_guest": 0.73}, "lowest_empty_level": {"over_the_film's_valence_edge_eV": 4.39, "share_on_the_guest": 0.79}, "atoms_within_3.6_Å_of_the_guest_xyz": "O 1.60 0.95 0.46; O -2.10 -0.67 -0.30; Si -0.14 0.67 -2.17; Si -2.56 0.78 -1.00; O 0.27 -2.81 0.49; O -1.72 1.15 -2.32; O -2.44 1.93 0.16; O 2.30 -1.62 1.56; Si 2.98 1.34 -0.24; Si 1.89 -2.72 0.46; O 0.84 1.85 -2.68; O -0.03 -0.46 -3.35; O 2.36 -2.24 -0.99"}}}, "+1": {"mean_from_its_crystal_eV": {"r²SCAN": 4.69, "r²SCAN+rVV10": 4.68, "PBEsol": 6.02}, "mean_from_the_free_atom_eV": {"r²SCAN": -1.58, "r²SCAN+rVV10": -1.99, "PBEsol": -1.75, "HSE06": -1.49, "DD-PBE0": -1.99}, "r²SCAN_lowest_sites": {"cell 1": {"from_its_crystal_eV": 4.62, "charge_correction_in_that_eV": 0.43, "film's_bonds_changed": "none", "neighbours_Å": "O 2.29, O 2.36, O 2.48, F 2.58", "guest's_Bader_charge_e": 0.82, "cell's_moment_μB": 3.0, "guest's_Hirshfeld_moment_μB": 2.78, "highest_filled_level": {"over_the_film's_valence_edge_eV": 2.37, "share_on_the_guest": 0.9}, "lowest_empty_level": {"over_the_film's_valence_edge_eV": 4.15, "share_on_the_guest": 0.88}, "atoms_within_3.6_Å_of_the_guest_xyz": "O -0.89 -0.09 -2.10; O 0.83 -0.08 2.21; O 2.42 -0.46 0.28; F 0.51 -2.47 -0.55; Si 2.30 -0.73 1.87; O -2.18 -1.77 1.28; Si -2.17 -1.15 -2.16; O 1.06 1.46 -2.83; O -3.16 -0.75 -0.96; Si -0.20 0.67 -3.40; Si -3.36 -0.83 0.66; O -1.01 1.54 3.06; Si 0.43 0.95 3.43"}, "cell 2": {"from_its_crystal_eV": 4.69, "charge_correction_in_that_eV": 0.42, "film's_bonds_changed": "none", "neighbours_Å": "O 2.26, O 2.31, O 2.42", "guest's_Bader_charge_e": 0.81, "cell's_moment_μB": 3.0, "guest's_Hirshfeld_moment_μB": 2.78, "highest_filled_level": {"over_the_film's_valence_edge_eV": 2.55, "share_on_the_guest": 0.9}, "lowest_empty_level": {"over_the_film's_valence_edge_eV": 4.35, "share_on_the_guest": 0.85}, "atoms_within_3.6_Å_of_the_guest_xyz": "O 2.02 0.17 1.00; O -2.21 -0.30 -0.58; O -1.03 -2.01 0.85; F 0.18 -0.08 2.68; F 1.61 -1.87 -1.30; Si -2.53 -1.54 0.44; Si 1.75 0.15 2.63; O -1.54 1.04 -2.66; Si -2.83 0.57 -1.82; Si 3.41 0.36 0.14; O 3.06 0.94 -1.31"}, "cell 3": {"from_its_crystal_eV": 4.76, "charge_correction_in_that_eV": 0.41, "film's_bonds_changed": "none", "neighbours_Å": "O 2.40, O 2.46, O 2.52, O 2.55, O 2.56, O 2.59", "guest's_Bader_charge_e": 0.79, "cell's_moment_μB": 3.0, "guest's_Hirshfeld_moment_μB": 2.71, "highest_filled_level": {"over_the_film's_valence_edge_eV": 2.41, "share_on_the_guest": 0.88}, "lowest_empty_level": {"over_the_film's_valence_edge_eV": 4.05, "share_on_the_guest": 0.86}, "atoms_within_3.6_Å_of_the_guest_xyz": "O 0.26 0.86 2.23; O 1.92 -0.43 -1.48; O -2.27 -1.11 0.04; O 0.85 -1.57 1.83; O -1.21 1.70 -1.49; O -1.10 -0.74 -2.23; Si -1.96 -1.84 -1.39; O -1.06 2.69 0.93; Si -0.89 0.77 -2.80; Si 0.84 -0.45 3.01; Si 2.00 0.95 -2.33; O 2.13 2.16 -1.26; Si -0.21 2.44 2.29; Si -1.28 3.08 -0.63; O 0.65 1.05 -3.20; Si 2.54 -1.95 -1.42; Si 1.82 -2.75 1.27; O -1.10 -3.18 -1.17; O 2.85 -2.18 0.15"}}}, "+2": {"mean_from_its_crystal_eV": {"r²SCAN": 6.61, "r²SCAN+rVV10": 6.53, "PBEsol": 7.79}, "mean_from_the_free_atom_eV": {"r²SCAN": 0.34, "r²SCAN+rVV10": -0.14, "PBEsol": 0.03, "HSE06": 0.15, "DD-PBE0": -0.73}, "r²SCAN_lowest_sites": {"cell 1": {"from_its_crystal_eV": 6.6, "charge_correction_in_that_eV": 1.69, "film's_bonds_changed": "none", "neighbours_Å": "O 2.10, O 2.19, F 2.27, O 2.33", "guest's_Bader_charge_e": 1.45, "cell's_moment_μB": 4.0, "guest's_Hirshfeld_moment_μB": 3.48, "highest_filled_level": {"over_the_film's_valence_edge_eV": -0.8, "share_on_the_guest": 0.89}, "lowest_empty_level": {"over_the_film's_valence_edge_eV": 0.48, "share_on_the_guest": 0.84}, "atoms_within_3.6_Å_of_the_guest_xyz": "O -1.60 1.29 -0.46; O 0.93 -1.97 -0.22; F 1.13 0.28 1.95; O -1.09 -1.69 1.18; O -1.67 -0.68 -2.06; Si -0.20 -2.94 0.57; Si -2.22 0.86 -1.97; Si -2.18 2.42 0.67; Si 2.60 -2.14 -0.46; O -0.85 3.09 1.21; O 2.97 -1.04 -1.56; F 1.67 1.76 -2.61"}, "cell 2": {"from_its_crystal_eV": 6.65, "charge_correction_in_that_eV": 1.72, "film's_bonds_changed": "none", "neighbours_Å": "O 2.18, O 2.25, O 2.25, F 2.35, F 2.61", "guest's_Bader_charge_e": 1.46, "cell's_moment_μB": 4.0, "guest's_Hirshfeld_moment_μB": 3.52, "highest_filled_level": {"over_the_film's_valence_edge_eV": -0.91, "share_on_the_guest": 0.88}, "lowest_empty_level": {"over_the_film's_valence_edge_eV": 0.26, "share_on_the_guest": 0.86}, "atoms_within_3.6_Å_of_the_guest_xyz": "O 1.86 0.48 1.03; O -1.14 -1.70 0.93; O -2.21 0.02 -0.44; F 1.40 -1.44 -1.22; F 0.03 0.28 2.59; Si -2.67 -1.23 0.55; Si 1.61 0.49 2.70; O -1.52 1.41 -2.44; O 2.87 1.23 -1.25; Si 3.31 0.70 0.19; Si -2.86 0.92 -1.69; Si -0.64 -2.98 1.88"}, "cell 3": {"from_its_crystal_eV": 6.58, "charge_correction_in_that_eV": 1.7, "film's_bonds_changed": "none", "neighbours_Å": "O 2.32, O 2.33, O 2.34, O 2.37, O 2.45, O 2.49, O 2.53", "guest's_Bader_charge_e": 1.38, "cell's_moment_μB": 4.0, "guest's_Hirshfeld_moment_μB": 3.39, "highest_filled_level": {"over_the_film's_valence_edge_eV": -0.51, "share_on_the_guest": 0.83}, "lowest_empty_level": {"over_the_film's_valence_edge_eV": 0.71, "share_on_the_guest": 0.83}, "atoms_within_3.6_Å_of_the_guest_xyz": "O -1.93 1.24 0.35; O 2.25 0.60 0.12; O -0.70 -2.09 0.78; O -0.63 0.40 2.25; O 0.58 0.74 -2.26; O -1.33 -0.83 -1.94; O 1.69 -1.88 0.17; Si -2.23 0.54 1.81; O 0.93 2.80 0.37; Si -0.98 0.55 -2.75; Si 2.82 -0.87 -0.40; Si 0.70 -2.98 0.88; Si 2.43 2.19 0.54; O -2.86 -0.90 1.54; O -1.92 1.73 -2.20; Si -2.26 2.41 -0.78; Si -2.35 -2.30 0.88; O 2.69 -0.84 -2.00; Si 2.00 0.25 -2.96"}}}, "+3": {"mean_from_its_crystal_eV": {"r²SCAN": 11.12, "r²SCAN+rVV10": 10.93, "PBEsol": 11.31}, "mean_from_the_free_atom_eV": {"r²SCAN": 4.85, "r²SCAN+rVV10": 4.26, "PBEsol": 3.54, "HSE06": 4.64, "DD-PBE0": 4.13}, "r²SCAN_lowest_sites": {"cell 1": {"from_its_crystal_eV": 11.09, "charge_correction_in_that_eV": 3.89, "film's_bonds_changed": "none", "neighbours_Å": "O 2.00, O 2.08, O 2.12, O 2.15, O 2.17, O 2.17", "guest's_Bader_charge_e": 1.58, "cell's_moment_μB": 1.0, "guest's_Hirshfeld_moment_μB": 0.82, "lowest_empty_level": {"over_the_film's_valence_edge_eV": -1.35, "share_on_the_guest": 0.75}, "atoms_within_3.6_Å_of_the_guest_xyz": "O -0.38 1.27 -1.50; O 1.87 0.65 0.64; O -0.31 1.38 1.58; O 0.55 -0.97 -1.84; O -1.44 -1.54 -0.51; O -0.31 -1.40 1.64; Si 1.30 1.28 2.10; Si 0.45 0.46 -2.75; Si -0.45 -2.30 -1.66; Si -1.69 -2.15 1.04; Si -1.65 2.47 -1.66; O 1.30 0.07 3.15; Si 0.46 -1.31 3.15; Si -1.67 1.86 2.51; O -2.83 2.10 -0.65"}, "cell 2": {"from_its_crystal_eV": 11.36, "charge_correction_in_that_eV": 3.88, "film's_bonds_changed": "none", "neighbours_Å": "O 2.01, O 2.02, O 2.08, F 2.11, F 2.40, O 2.54", "guest's_Bader_charge_e": 1.71, "cell's_moment_μB": 3.0, "guest's_Hirshfeld_moment_μB": 2.47, "lowest_empty_level": {"over_the_film's_valence_edge_eV": -1.89, "share_on_the_guest": 0.75}, "atoms_within_3.6_Å_of_the_guest_xyz": "O -0.77 -1.38 1.25; O 1.91 -0.61 0.21; O 1.20 1.28 -1.13; F -1.48 1.49 0.24; F -0.96 -0.46 -2.16; O 0.23 -2.41 -0.76; Si 2.31 0.01 -1.34; Si -0.41 -2.97 0.61; O -1.55 0.69 2.61; O 1.77 -1.07 -2.36; Si -1.23 -0.88 2.86; O 2.19 1.04 2.16; Si 2.79 -0.36 1.67; O -3.09 -0.52 -0.97; Si -2.47 1.54 1.60; Si 1.11 -2.57 -2.17; Si -2.55 -0.21 -2.45; Si 1.22 2.99 -1.53"}, "cell 3": {"from_its_crystal_eV": 10.92, "charge_correction_in_that_eV": 3.72, "film's_bonds_changed": "none", "neighbours_Å": "O 2.09, O 2.10, O 2.13, O 2.13, O 2.22, O 2.25, O 2.58", "guest's_Bader_charge_e": 1.58, "cell's_moment_μB": 1.0, "guest's_Hirshfeld_moment_μB": 0.82, "lowest_empty_level": {"over_the_film's_valence_edge_eV": -0.94, "share_on_the_guest": 0.75}, "atoms_within_3.6_Å_of_the_guest_xyz": "O 1.49 -1.48 0.06; O -1.25 -0.55 -1.59; O -0.68 -1.73 1.04; O 0.63 0.98 -1.79; O -1.63 1.44 0.45; O 1.96 0.88 0.68; O -0.54 0.58 2.46; Si -0.91 0.84 -2.48; Si 2.79 -0.42 0.05; Si 0.72 -2.67 1.02; Si -2.08 0.84 1.96; Si -2.38 -1.97 1.12; O -2.85 -0.54 1.67; Si 2.08 0.55 -2.60; O 3.06 -0.05 -1.48; O -1.87 2.02 -2.02; Si -2.13 2.69 -0.57; Si -2.36 -1.85 -1.88; O 0.97 3.32 0.81; Si 2.36 2.52 0.94"}}}}, "doubts": ["Some of these results are doubtful; see the notes after them."], "notes_on_the_results": {"doubts": ["At charge −1, the cells' sites rank quite differently in PBEsol and DD-PBE0 than in r²SCAN, so the mean there is probably too high, and its levels unsure."]}, "run_times": ["the guest's starting places, by geometry alone, 3 runs: 9 s each on 4 vCPUs (AMD EPYC).", "relaxations with a learned potential, and not DFT, 30 runs (113 atoms): 3 to 27 s each on one shared H100.", "relaxations at each charge, in r²SCAN at the searches' cutoff, in our DFT code, 3 runs (113 atoms): 371 to 447 s each on one H200.", "relaxations at each charge, in r²SCAN at the searches' cutoff, in our DFT code, 5 runs (113 atoms): 1,067 to 2,259 s each on 4 vCPUs (AMD EPYC 9755).", "relaxations of the film with the guest taken out, in r²SCAN at the searches' cutoff, in our DFT code, 5 runs (112 atoms): 168 to 727 s each on 4 vCPUs (AMD EPYC, AMD EPYC 9755, Intel Xeon).", "single points in r²SCAN, with the search for lower states, in our DFT code (112 atoms): 60 s on 8 vCPUs (AMD EPYC 9755).", "single points in r²SCAN, then r²SCAN+rVV10, then PBEsol, with the search for lower states, in our DFT code, 18 runs (112 to 113 atoms): 63 to 410 s each on 8 vCPUs (AMD EPYC, AMD EPYC 9755).", "single points in HSE06, then DD-PBE0, with the search for lower states, in our DFT code, 16 runs (112 to 113 atoms): 13 to 63 s each on one H200.", "single points in HSE06, then DD-PBE0, with the search for lower states, in our DFT code, 2 runs (113 atoms): 46 to 63 s each on one H100.", "the free atom in r²SCAN, in our DFT code (1 atoms): 29 s on 8 vCPUs (AMD EPYC).", "the free atom in r²SCAN+rVV10, in our DFT code (1 atoms): 34 s on 8 vCPUs (AMD EPYC).", "the free atom in PBEsol, in our DFT code (1 atoms): 9 s on 8 vCPUs (AMD EPYC).", "the free atom in HSE06, in our DFT code (1 atoms): 70 s on 8 vCPUs (AMD EPYC).", "the free atom in DD-PBE0, in our DFT code (1 atoms): 108 s on 8 vCPUs (AMD EPYC).", "the guest's own crystal, relaxed in r²SCAN, in our DFT code (2 atoms): 16 s on 8 vCPUs (AMD EPYC).", "the guest's own crystal, relaxed in r²SCAN+rVV10, in our DFT code (2 atoms): 17 s on 8 vCPUs (AMD EPYC).", "the guest's own crystal, relaxed in PBEsol, in our DFT code (2 atoms): 9 s on 8 vCPUs (AMD EPYC)."]}